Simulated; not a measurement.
{"formula": "YAg2GaS4", "space_group": "P1", "property": "point defect", "of": {"defect": "S vacancy", "site": ["S", "1a", 0.3479, 0.3088, 0.6533]}, "method": {"name": "DD-RSH-CAM supercell at one k-point, with the atoms held where r²SCAN left them after a search in PBEsol, and corrected for its size", "program": "VASP 6.6.1, with our DFT code for the band gap and the permittivities, and pydefect 0.10.1 for the correction", "known_error": "Seven anion vacancies' levels were 0.2 eV from measured ones on average."}, "notes": ["Only the nearest neighbours are listed, so longer bonds may be left out.", "The remaining notes are on the crystal's structure and ground state.", "r²SCAN puts Cu's and Ag's filled d levels too high, so such a compound's gap is typically 0.6 to 1.1 eV too narrow, and can close."], "caution": "Some of these results are doubtful; see the notes after them.", "structure": {"cell": {"a": 7.535, "b": 7.786, "c": 7.801, "alpha": 103.25, "beta": 109.99, "gamma": 112.96}, "sites": [["Ag", "1a", 0, 0, 0], ["Ag", "1a", 0.2212, 0.9388, 0.4368], ["Ag", "1a", 0.4782, 0.1818, 0.1636], ["Ag", "1a", 0.7244, 0.4127, 0.9578], ["Y", "1a", 0.3793, 0.5927, 0.9736], ["Y", "1a", 0.8565, 0.0787, 0.4417], ["Ga", "1a", 0.4332, 0.5495, 0.5205], ["Ga", "1a", 0.9695, 0.5799, 0.5732], ["S", "1a", 0.2873, 0.372, 0.1832], ["S", "1a", 0.3479, 0.3088, 0.6533], ["S", "1a", 0.3521, 0.7784, 0.6914], ["S", "1a", 0.4241, 0.8868, 0.2559], ["S", "1a", 0.812, 0.7776, 0.6268], ["S", "1a", 0.8255, 0.7899, 0.1558], ["S", "1a", 0.8793, 0.3556, 0.2738], ["S", "1a", 0.929, 0.3911, 0.7578]], "relaxed_in": "r²SCAN", "starting_structure": "a calculated one from the Alexandria database"}, "values": {"host_band_gap_eV": 2.2, "stable_charges": null, "transition_levels": [{"charges": "+2/0", "above_valence_band_eV": null, "below_conduction_band_eV": null}]}, "ground_state": {"method": "r²SCAN", "program": "our DFT code", "energy_above_hull_meV_per_atom": 92, "magnetic_order": "none"}, "notes_on_the_results": {"notes": ["Charges from +2 to 0 were calculated, in a supercell of 64 atoms whose images lie 12.2 Å apart. There, at one mean-value k-point, away from Γ, VASP relaxed eight defect structures with PBEsol, and then, with r²SCAN, the best at each charge that the defect held. A relaxation stops, often at its first step in the second functional, once it is predicted to gain under 4 meV more in the first or 8 meV in the second, and that gain is counted. One that runs out of steps may have up to 50 meV left. The size correction (after Kumagai and Oba) uses a static permittivity of 10.6 to 13.5 by axis. Of three sites it is on the one that is lowest at a charge of +2, by 0.28 and 0.71 eV in PBEsol. Its other charges were started only there, and on another site its levels may differ. Of the eight sites that S has, only three were calculated.", "VASP then ran DD-RSH-CAM on two of the defect's structures and on the perfect cell, with the atoms held. Those are the states that were stable in r²SCAN or might become so, and the hybrid hasn't tested any other charge. The valence-band top is the perfect cell's highest level, moved by r²SCAN's step from its k-point to the true top, and the gap of 2.2 eV is DD-RSH-CAM's by our DFT code. DD-RSH-CAM's share of exact exchange falls from 100% at short range to 16% at long range, which is the inverse of the crystal's electronic permittivity, and is half way between at 0.4 Å.", "As the Fermi level rises through the gap, the defect's charge seems to go from +2 to 0. (+2/0) isn't settled: at a charge of +1, not every starting structure settled in the search for a distortion that traps its electron. Whatever that state's energy, the charges +2 and 0 cross 1.48 eV above the valence-band top and 0.72 eV below the conduction-band bottom. The charge of 0 may not be stable at all, since the state at a charge of +1 may lie lower. No negative state was found to be stable in the gap.", "Counting from the valence-band top, the study from r²SCAN's energies, in HSE06's gap of 1.8 eV, has (+2/0) unsettled at 1.04 eV.", "At a charge of +2, one Ag atom nearby moves 1.3 Å away from the site, and then has 4 S at 2.47 to 2.88 Å, while one other Ag atom moves 1.1 Å away from the site. At a charge of 0, one Ag atom nearby moves 1.2 Å towards the site, and then has 2 S at 2.62 to 2.96 Å, 1 Ga at 2.74 Å and 2 Ag at 2.78 to 3.18 Å, while one other Ag atom moves 1.1 Å towards the site.", "No run was made at a negative charge, since the search stops where PBEsol shows no level of the defect's own for more electrons, so such a state isn't ruled out. Not every starting structure settled in the search for a distortion that traps an electron at a charge of +2, so a lower state at a charge of +1 may have been missed.", "The study in r²SCAN has these doubts, which the hybrid hasn't tested. A separate search, for the crystal's doping limits, found this defect lower, with a formation energy at the valence-band top of 5.29 eV at a charge of −2, though perhaps on another site. So a stable charge or a level may be missing or wrong here."]}, "run_times": {"this_property": ["Our DFT code, r²SCAN DFPT permittivity and Born charges with their ground state (16 atoms, 4×4×4 k-mesh, further k-points of its own for the field's response): 3.4 min on 16 vCPUs (Intel Xeon).", "Our DFT code, RPA@r²SCAN dielectric matrix at one q-point with its ground state (16 atoms, 1 k-point, 1,500 empty bands, 150 eV screening cutoff): 35 s on 16 vCPUs (Intel Xeon).", "Our DFT code, DD-RSH-CAM single point (16 atoms, 48 k-points): 5.1 min on 32 vCPUs (Intel Xeon).", "Our DFT code, r²SCAN single point (16 atoms, 3×3×3 k-mesh): 25 s on 4 vCPUs (Intel Xeon).", "Our DFT code, HSE06 single point (16 atoms, 48 k-points): 3.5 min on 32 vCPUs (Intel Xeon).", "Our DFT code, r²SCAN single point with band energies (16 atoms, 4×4×4 k-mesh, bands at 4 k-points): 21 s on 16 vCPUs (Intel Xeon).", "Our DFT code, r²SCAN DFPT Γ-point phonons, permittivity and Born charges with their ground state (16 atoms, 4×4×4 k-mesh, further k-points of its own for the field's response): 5.7 min on 16 vCPUs (Intel Xeon).", "pydefect, finite-size charge corrections, 11 runs: 2 to 4 s each on 4 vCPUs (AMD EPYC), summing to 29 s.", "Its runs, timed or not, include those on the perfect crystal, and the semilocal search for the defect's structures."]}}